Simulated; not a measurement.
{"material": "Nb₃Au₂ on CdZnTe₂(001)", "family": "metallic compounds on III–V and II–VI semiconductors", "design": {"semiconductor": "CdZnTe2", "face": "(001)", "contact": "Nb3Au2"}, "name": "Nb₃Au₂ on CdZnTe₂(001)", "semiconductor": "CdZnTe2", "semiconductor_face": "(001)", "contact": "Nb3Au2", "contact_structure": "relaxed from COD 1510447", "contact_space_group": "I4/mmm", "spin": "none, so any magnetic order is left out", "terminating_element": null, "segregated_element": null, "method": "Periodic cells of alternating semiconductor and contact, each with two interfaces and its own orientation of the contact, which takes the strain. The learned potential PET-MAD chose each cell's endings and arrangement. Our DFT code then relaxed all but the semiconductor's middle in r²SCAN (PAW, 480 eV). A barrier joins r²SCAN's Fermi level to the bulk's HSE06 band edges through the electrostatic potential in that middle, with spin–orbit coupling in the valence edge. It and the interface energy are means of the cell's two interfaces. The interface energy is against the bulk semiconductor and the strained contact, whose strain energy is the learned potential's, at the chemical potentials given, which are in the middle of any range that is left free, and against the pure element for any added atoms. That with no reservoir has each cell at the potentials that favour it least, of those that the two crystals allow with the difference between the two mixed elements held as given. A relaxation has settled once its forces are under 0.12 eV/Å and the next step promises under 0.03 eV, or once they are under 0.35 eV/Å and two steps have gained under 0.03 eV.", "check_against_measurements": {"summary": "This method failed its comparison with measurements on such contacts. Against 47 published barriers of cleanly laid contacts on III–V crystals, nearly all pure metals and two on an antimony-covered face, it was 0.30 eV off (root mean square), and 0.19 eV too low on average. The difference between two contacts on one crystal was 0.22 eV off, which is worse than the 0.17 eV of predicting none, though the difference between two semiconductors under one metal did beat that. These compounds, the ordered alloys and interface energies are unchecked. So these values are this method's, and aren't known to be a real contact's.", "properties": {}}, "notes": ["every interface is clean and at 0 K; the search lets the outer 3 to 4 Å of each crystal mix, which for a reactive metal can take up most or all of the contact, as that may be only 11 Å thick", "the search is short and can miss the lowest arrangement, and the barriers have no image lowering or band bending", "the k-mesh is shifted to leave out the zone's centre, so states at a band's very edge aren't sampled; a negative barrier means that the Fermi level lies in the band, and its size is rough", "VASP supplied the band edges' small steps from the k-mesh to the true extrema, and the spin–orbit shift", "the two mixed elements' chemical potentials differ as the energies of formation of CdTe and ZnTe do, or as nearly as the contact allows", "CdZnTe₂ is an ordered crystal, which stands for the alloy with equal parts", "a parent compound's calculated gap is 0.2 to 0.4 eV too narrow, so this crystal's is probably narrower than the real alloy's", "the comparison with measurements above has no II–VI crystal; in a separate one, electron barriers on ZnS, ZnTe and CdTe were nearly 0.4 eV too low"], "caution": "Some of these results are doubtful; see the notes after them.", "electron_barrier_eV": 0.63, "hole_barrier_eV": 0.85, "hse06_band_gap_eV": 1.48, "interface_energy_J_per_m2": 0.89, "interface_energy_with_no_reservoir_J_per_m2": 1.22, "values_are": "means over the cells", "cells_without_a_result": 0, "barrier_standard_error_eV": 0.15, "barrier_standard_error_is": "from the difference between a cell's two interfaces", "chemical_potentials_against_the_elements_eV": {"Cd": -0.56, "Zn": -0.56, "Te": -0.56, "Nb": -0.16, "Au": -0.24}, "cells": [{"contact_face": "(001)", "contact_strains_percent": [-2.1, -2.1], "area_angstrom2": 99.8, "formula": "Au30Cd20Nb54Te46Zn20", "electron_barrier_eV": 0.61, "hole_barrier_eV": 0.86, "interface_energy_J_per_m2": 0.79, "k_mesh": [4, 4, 1], "largest_force_eV_per_angstrom": 0.058, "relaxation_settled": true, "thickest_mixed_layer_angstrom": 0.2, "contact_atoms": 84, "contact_atoms_over_3.6_angstrom_from_the_semiconductors": 52, "structure_from_the_learned_potential": {"lattice_angstrom": [[4.468, 8.936, 0.0], [-8.936, 4.468, 0.0], [-3.138, 2.535, 42.394]], "species": ["Nb", "Nb", "Nb", "Nb", "Nb", "Nb", "Nb", "Nb", "Nb", "Nb", "Nb", "Nb", "Nb", "Nb", "Nb", "Nb", "Nb", "Nb", "Te", "Au", "Te", "Te", "Au", "Te", "Au", "Au", "Te", "Cd", "Cd", "Cd", "Cd", "Cd", "Te", "Te", "Te", "Te", "Te", "Zn", "Zn", "Zn", "Zn", "Zn", "Te", "Te", "Te", "Te", "Te", "Cd", "Cd", "Cd", "Cd", "Cd", "Te", "Te", "Te", "Te", "Te", "Zn", "Zn", "Zn", "Zn", "Zn", "Te", "Te", "Te", "Te", "Te", "Cd", "Cd", "Cd", "Cd", "Cd", "Te", "Te", "Te", "Te", "Te", "Zn", "Zn", "Zn", "Zn", "Zn", "Te", "Te", "Te", "Te", "Te", "Cd", "Cd", "Cd", "Cd", "Cd", "Te", "Te", "Te", "Te", "Te", "Zn", "Zn", "Zn", "Zn", "Zn", "Te", "Te", "Te", "Te", "Te", "Au", "Au", "Au", "Au", "Au", "Au", "Au", "Au", "Te", "Nb", "Nb", "Nb", "Nb", "Nb", "Nb", "Nb", "Nb", "Nb", "Nb", "Nb", "Nb", "Nb", "Nb", "Nb", "Nb", "Nb", "Nb", "Nb", "Nb", "Nb", "Nb", "Nb", "Nb", "Nb", "Nb", "Nb", "Au", "Au", "Au", "Au", "Au", "Au", "Au", "Au", "Au", "Au", "Au", "Au", "Au", "Au", "Au", "Au", "Au", "Au", "Nb", "Nb", "Nb", "Nb", "Nb", "Nb", "Nb", "Nb", "Nb"], "cartesian_positions_angstrom": [[-0.579, 6.431, -16.625], [-2.065, 10.894, -16.56], [-3.572, 7.904, -16.579], [0.929, 9.398, -16.561], [2.4, 4.926, -16.531], [-2.074, 3.447, -16.506], [3.872, 7.932, -16.494], [0.904, 1.933, -16.472], [-5.046, 4.946, -16.486], [0.159, 4.198, -15.072], [-1.296, 8.61, -15.136], [-4.327, 10.136, -15.048], [-4.249, 2.664, -14.985], [-2.783, 5.777, -15.002], [1.618, 7.182, -14.99], [-7.283, 4.168, -14.855], [-5.737, 7.18, -14.879], [-1.439, 1.222, -14.799], [0.86, 2.008, -13.424], [-2.034, 10.792, -13.437], [3.845, 7.81, -13.384], [-4.966, 4.86, -13.39], [-0.484, 6.244, -13.4], [-3.448, 8.06, -13.335], [-2.013, 3.708, -13.294], [2.246, 4.96, -13.298], [0.713, 9.35, -13.239], [-2.17, 5.704, -11.155], [-6.62, 7.696, -10.994], [2.141, 6.142, -10.878], [-2.235, 2.635, -10.872], [-2.281, 11.123, -10.855], [-4.402, 6.656, -9.474], [-0.119, 6.705, -9.335], [0.098, 2.261, -9.325], [-4.542, 11.187, -9.232], [-0.0, 11.162, -9.22], [-4.486, 4.521, -7.837], [-4.437, 8.862, -7.862], [0.01, 0.052, -7.807], [-0.003, 4.481, -7.832], [-0.005, 8.905, -7.802], [-6.702, 4.468, -6.376], [2.234, 4.468, -6.376], [2.234, 8.936, -6.376], [-2.234, 4.468, -6.376], [-2.234, 8.936, -6.376], [-2.234, 11.169, -4.653], [-6.702, 6.702, -4.653], [2.234, 6.702, -4.653], [-2.234, 2.234, -4.653], [-2.234, 6.702, -4.653], [0.0, 11.169, -2.929], [-4.468, 6.702, -2.929], [-4.468, 11.169, -2.929], [0.0, 2.234, -2.929], [0.0, 6.702, -2.929], [-4.468, 4.468, -1.464], [-4.468, 8.936, -1.464], [0.0, 0.0, -1.464], [0.0, 4.468, -1.464], [0.0, 8.936, -1.464], [-6.702, 4.468, 0.0], [2.234, 4.468, 0.0], [2.234, 8.936, 0.0], [-2.234, 4.468, 0.0], [-2.234, 8.936, 0.0], [-2.234, 11.169, 1.724], [-6.702, 6.702, 1.724], [2.234, 6.702, 1.724], [-2.234, 2.234, 1.724], [-2.234, 6.702, 1.724], [0.0, 11.169, 3.447], [-4.468, 6.702, 3.447], [-4.468, 11.169, 3.447], [0.0, 2.234, 3.447], [0.0, 6.702, 3.447], [-4.468, 4.468, 4.912], [-4.468, 8.936, 4.912], [0.0, 0.0, 4.912], [0.0, 4.468, 4.912], [0.0, 8.936, 4.912], [-6.702, 4.468, 6.376], [2.234, 4.468, 6.376], [2.234, 8.936, 6.376], [-2.234, 4.468, 6.376], [-2.234, 8.936, 6.376], [-2.184, 11.175, 8.088], [-6.695, 6.702, 8.103], [2.206, 6.697, 8.088], [-2.216, 2.227, 8.102], [-2.232, 6.709, 8.101], [-4.46, 11.163, 9.757], [-0.006, 6.676, 9.839], [-4.445, 2.247, 9.842], [-4.466, 6.726, 9.845], [0.01, 2.188, 9.849], [-0.03, 4.409, 11.281], [-4.514, 9.002, 11.273], [-4.427, 4.508, 11.289], [0.007, 8.926, 11.305], [-4.408, 13.314, 11.29], [2.142, 4.773, 12.69], [2.302, 9.241, 12.691], [-2.291, 8.626, 12.687], [-6.596, 4.145, 12.712], [-2.228, 4.474, 12.97], [-1.507, 2.216, 14.746], [-2.964, 6.734, 14.748], [-4.508, 3.614, 14.846], [0.061, 5.34, 14.842], [-7.468, 5.43, 14.927], [-1.346, 9.778, 14.944], [-5.95, 8.014, 14.938], [1.342, 8.119, 14.955], [-4.47, 11.171, 14.985], [-2.23, 4.479, 16.366], [-3.691, 8.881, 16.455], [3.693, 9.005, 16.453], [-2.219, 11.988, 16.481], [-5.14, 5.927, 16.503], [2.217, 5.916, 16.498], [0.67, 3.036, 16.511], [-0.781, 7.452, 16.548], [0.774, 10.44, 16.547], [-7.462, 5.242, 17.996], [-1.5, 9.713, 18.017], [-5.939, 8.194, 18.005], [-2.97, 6.693, 18.009], [-1.498, 2.272, 18.003], [-4.466, 11.187, 18.011], [-4.444, 3.742, 18.011], [1.497, 8.189, 18.022], [-0.026, 5.226, 18.018], [-0.747, 7.459, 19.594], [2.244, 5.969, 19.595], [-3.724, 8.955, 19.595], [-2.234, 4.483, 19.581], [0.741, 2.994, 19.57], [-5.207, 5.974, 19.568], [0.747, 10.444, 19.583], [3.725, 8.949, 19.584], [-2.245, 11.935, 19.583], [-2.98, 6.698, 21.129], [-0.006, 5.214, 21.133], [-5.97, 8.188, 21.139], [-4.464, 3.74, 21.123], [-1.488, 2.258, 21.116], [-7.44, 5.241, 21.125], [-1.475, 9.705, 21.141], [1.488, 8.214, 21.138], [-4.465, 11.194, 21.147], [-0.748, 7.446, 22.734], [2.214, 5.968, 22.726], [-3.715, 8.927, 22.708], [-2.237, 4.464, 22.76], [0.72, 2.984, 22.758], [-5.205, 5.953, 22.749], [0.769, 10.462, 22.754], [3.722, 8.989, 22.731], [-2.213, 11.954, 22.736], [-2.973, 6.698, 24.301], [-0.007, 5.219, 24.316], [-5.965, 8.2, 24.264], [-4.462, 3.737, 24.343], [-1.492, 2.26, 24.362], [-7.44, 5.244, 24.313], [-1.474, 9.698, 24.26], [1.484, 8.212, 24.279], [-4.464, 11.192, 24.212]]}, "structure_relaxed_in_r2scan": {"lattice_angstrom": [[4.468, 8.936, 0.0], [-8.936, 4.468, 0.0], [-3.107, 2.504, 42.379]], "species": ["Nb", "Nb", "Nb", "Nb", "Nb", "Nb", "Nb", "Nb", "Nb", "Nb", "Nb", "Nb", "Nb", "Nb", "Nb", "Nb", "Nb", "Nb", "Te", "Au", "Te", "Te", "Au", "Te", "Au", "Au", "Te", "Cd", "Cd", "Cd", "Cd", "Cd", "Te", "Te", "Te", "Te", "Te", "Zn", "Zn", "Zn", "Zn", "Zn", "Te", "Te", "Te", "Te", "Te", "Cd", "Cd", "Cd", "Cd", "Cd", "Te", "Te", "Te", "Te", "Te", "Zn", "Zn", "Zn", "Zn", "Zn", "Te", "Te", "Te", "Te", "Te", "Cd", "Cd", "Cd", "Cd", "Cd", "Te", "Te", "Te", "Te", "Te", "Zn", "Zn", "Zn", "Zn", "Zn", "Te", "Te", "Te", "Te", "Te", "Cd", "Cd", "Cd", "Cd", "Cd", "Te", "Te", "Te", "Te", "Te", "Zn", "Zn", "Zn", "Zn", "Zn", "Te", "Te", "Te", "Te", "Te", "Au", "Au", "Au", "Au", "Au", "Au", "Au", "Au", "Te", "Nb", "Nb", "Nb", "Nb", "Nb", "Nb", "Nb", "Nb", "Nb", "Nb", "Nb", "Nb", "Nb", "Nb", "Nb", "Nb", "Nb", "Nb", "Nb", "Nb", "Nb", "Nb", "Nb", "Nb", "Nb", "Nb", "Nb", "Au", "Au", "Au", "Au", "Au", "Au", "Au", "Au", "Au", "Au", "Au", "Au", "Au", "Au", "Au", "Au", "Au", "Au", "Nb", "Nb", "Nb", "Nb", "Nb", "Nb", "Nb", "Nb", "Nb"], "cartesian_positions_angstrom": [[-0.614, 6.451, -16.64], [-2.106, 10.92, -16.566], [-3.607, 7.946, -16.599], [0.879, 9.431, -16.56], [2.354, 4.954, -16.551], [-2.106, 3.48, -16.54], [3.841, 7.95, -16.498], [0.857, 1.972, -16.487], [-5.093, 4.96, -16.52], [0.125, 4.239, -15.101], [-1.327, 8.625, -15.154], [-4.413, 10.191, -15.05], [-4.283, 2.722, -15.003], [-2.838, 5.784, -15.085], [1.571, 7.19, -15.014], [-7.335, 4.199, -14.877], [-5.812, 7.185, -14.974], [-1.458, 1.254, -14.848], [0.813, 2.07, -13.406], [-2.088, 10.845, -13.516], [3.792, 7.851, -13.34], [-4.996, 4.888, -13.376], [-0.556, 6.289, -13.418], [-3.504, 8.081, -13.413], [-2.066, 3.688, -13.349], [2.223, 4.949, -13.32], [0.654, 9.372, -13.28], [-2.125, 5.661, -11.221], [-6.559, 7.752, -10.966], [2.041, 6.139, -10.896], [-2.206, 2.686, -10.857], [-2.281, 11.131, -10.894], [-4.359, 6.656, -9.48], [-0.157, 6.709, -9.294], [0.137, 2.238, -9.327], [-4.574, 11.178, -9.273], [0.004, 11.163, -9.228], [-4.489, 4.527, -7.852], [-4.434, 8.869, -7.882], [0.006, 0.026, -7.83], [-0.004, 4.462, -7.837], [-0.003, 8.92, -7.803], [-6.702, 4.468, -6.376], [2.234, 4.468, -6.376], [2.234, 8.936, -6.376], [-2.234, 4.468, -6.376], [-2.234, 8.936, -6.376], [-2.234, 11.169, -4.653], [-6.702, 6.702, -4.653], [2.234, 6.702, -4.653], [-2.234, 2.234, -4.653], [-2.234, 6.702, -4.653], [0.0, 11.169, -2.929], [-4.468, 6.702, -2.929], [-4.468, 11.169, -2.929], [0.0, 2.234, -2.929], [0.0, 6.702, -2.929], [-4.468, 4.468, -1.464], [-4.468, 8.936, -1.464], [0.0, 0.0, -1.464], [0.0, 4.468, -1.464], [0.0, 8.936, -1.464], [-6.702, 4.468, 0.0], [2.234, 4.468, 0.0], [2.234, 8.936, 0.0], [-2.234, 4.468, 0.0], [-2.234, 8.936, 0.0], [-2.234, 11.169, 1.724], [-6.702, 6.702, 1.724], [2.234, 6.702, 1.724], [-2.234, 2.234, 1.724], [-2.234, 6.702, 1.724], [0.0, 11.169, 3.447], [-4.468, 6.702, 3.447], [-4.468, 11.169, 3.447], [0.0, 2.234, 3.447], [0.0, 6.702, 3.447], [-4.468, 4.468, 4.912], [-4.468, 8.936, 4.912], [0.0, 0.0, 4.912], [0.0, 4.468, 4.912], [0.0, 8.936, 4.912], [-6.702, 4.468, 6.376], [2.234, 4.468, 6.376], [2.234, 8.936, 6.376], [-2.234, 4.468, 6.376], [-2.234, 8.936, 6.376], [-2.204, 11.175, 8.095], [-6.701, 6.702, 8.105], [2.206, 6.697, 8.095], [-2.225, 2.226, 8.107], [-2.241, 6.71, 8.107], [-4.467, 11.172, 9.786], [-0.009, 6.67, 9.828], [-4.457, 2.268, 9.829], [-4.475, 6.761, 9.849], [0.009, 2.177, 9.849], [-0.031, 4.391, 11.284], [-4.525, 9.02, 11.332], [-4.433, 4.546, 11.284], [0.002, 8.936, 11.281], [-4.412, 13.322, 11.335], [2.1, 4.857, 12.72], [2.275, 9.317, 12.672], [-2.275, 8.567, 12.669], [-6.565, 4.091, 12.721], [-2.231, 4.476, 13.029], [-1.487, 2.23, 14.798], [-2.989, 6.734, 14.797], [-4.512, 3.616, 14.85], [0.042, 5.347, 14.848], [-7.457, 5.425, 14.891], [-1.39, 9.767, 14.909], [-5.94, 7.997, 14.892], [1.38, 8.121, 14.912], [-4.468, 11.179, 14.979], [-2.236, 4.485, 16.425], [-3.705, 8.895, 16.486], [3.702, 9.0, 16.476], [-2.21, 11.983, 16.506], [-5.177, 5.925, 16.52], [2.21, 5.908, 16.505], [0.711, 3.035, 16.512], [-0.778, 7.475, 16.536], [0.767, 10.415, 16.532], [-7.458, 5.242, 17.997], [-1.485, 9.706, 18.006], [-5.945, 8.186, 18.001], [-2.976, 6.703, 18.004], [-1.492, 2.257, 17.992], [-4.467, 11.18, 18.024], [-4.453, 3.732, 18.002], [1.486, 8.188, 18.005], [-0.016, 5.228, 18.002], [-0.742, 7.449, 19.555], [2.225, 5.966, 19.562], [-3.718, 8.941, 19.569], [-2.231, 4.476, 19.549], [0.731, 2.99, 19.539], [-5.201, 5.965, 19.548], [0.752, 10.448, 19.543], [3.72, 8.963, 19.553], [-2.225, 11.936, 19.56], [-2.968, 6.692, 21.112], [-0.012, 5.212, 21.119], [-5.972, 8.191, 21.107], [-4.454, 3.735, 21.114], [-1.493, 2.254, 21.109], [-7.449, 5.232, 21.102], [-1.47, 9.701, 21.108], [1.496, 8.218, 21.105], [-4.471, 11.205, 21.093], [-0.735, 7.453, 22.725], [2.222, 5.98, 22.704], [-3.715, 8.946, 22.676], [-2.239, 4.459, 22.77], [0.723, 2.979, 22.744], [-5.209, 5.952, 22.731], [0.761, 10.453, 22.754], [3.72, 8.977, 22.732], [-2.221, 11.945, 22.718], [-2.978, 6.713, 24.275], [0.008, 5.216, 24.287], [-5.951, 8.209, 24.225], [-4.478, 3.722, 24.334], [-1.491, 2.247, 24.344], [-7.436, 5.239, 24.289], [-1.49, 9.698, 24.261], [1.484, 8.209, 24.278], [-4.463, 11.188, 24.218]]}}, {"contact_face": "(001)", "contact_strains_percent": [3.8, 3.8], "area_angstrom2": 99.8, "formula": "Au29Cd20Nb48Te45Zn20", "electron_barrier_eV": 0.65, "hole_barrier_eV": 0.83, "interface_energy_J_per_m2": 0.99, "rough_electron_barriers_at_the_semiconductors_upper_and_lower_faces_from_the_field_in_its_middle_eV": [0.36, 0.94], "k_mesh": [4, 4, 1], "largest_force_eV_per_angstrom": 0.106, "relaxation_settled": true, "thickest_mixed_layer_angstrom": 0.2, "contact_atoms": 77, "contact_atoms_over_3.6_angstrom_from_the_semiconductors": 49, "structure_from_the_learned_potential": {"lattice_angstrom": [[4.468, 8.936, 0.0], [-8.936, 4.468, 0.0], [-5.333, -1.473, 41.338]], "species": ["Nb", "Nb", "Nb", "Nb", "Nb", "Nb", "Nb", "Nb", "Nb", "Nb", "Nb", "Nb", "Nb", "Nb", "Nb", "Nb", "Au", "Au", "Te", "Au", "Te", "Au", "Te", "Au", "Te", "Te", "Cd", "Cd", "Cd", "Cd", "Cd", "Te", "Te", "Te", "Te", "Te", "Zn", "Zn", "Zn", "Zn", "Zn", "Te", "Te", "Te", "Te", "Te", "Cd", "Cd", "Cd", "Cd", "Cd", "Te", "Te", "Te", "Te", "Te", "Zn", "Zn", "Zn", "Zn", "Zn", "Te", "Te", "Te", "Te", "Te", "Cd", "Cd", "Cd", "Cd", "Cd", "Te", "Te", "Te", "Te", "Te", "Zn", "Zn", "Zn", "Zn", "Zn", "Te", "Te", "Te", "Te", "Te", "Cd", "Cd", "Cd", "Cd", "Cd", "Te", "Te", "Te", "Te", "Te", "Zn", "Zn", "Zn", "Zn", "Zn", "Te", "Te", "Te", "Te", "Te", "Au", "Au", "Au", "Au", "Au", "Au", "Au", "Au", "Nb", "Nb", "Nb", "Nb", "Nb", "Nb", "Nb", "Nb", "Nb", "Nb", "Nb", "Nb", "Nb", "Nb", "Nb", "Nb", "Nb", "Nb", "Nb", "Nb", "Nb", "Nb", "Nb", "Nb", "Au", "Au", "Au", "Au", "Au", "Au", "Au", "Au", "Au", "Au", "Au", "Au", "Au", "Au", "Au", "Au", "Nb", "Nb", "Nb", "Nb", "Nb", "Nb", "Nb", "Nb"], "cartesian_positions_angstrom": [[2.048, 5.533, -16.519], [-2.418, 7.794, -16.5], [-5.772, 6.61, -16.508], [-0.137, 1.071, -16.48], [-3.496, 11.103, -16.451], [-4.629, 3.241, -16.47], [-1.249, 4.379, -16.471], [0.972, 8.943, -16.426], [-0.23, 6.751, -15.091], [-3.495, 5.433, -15.091], [3.221, 7.806, -15.038], [-4.783, 8.884, -15.062], [0.99, 3.294, -14.997], [-6.827, 4.34, -14.92], [-1.219, 9.931, -14.879], [-2.323, 2.206, -14.891], [-2.664, 7.583, -13.608], [1.897, 5.81, -13.602], [-0.072, 1.041, -13.556], [-5.66, 6.562, -13.56], [-4.568, 3.309, -13.54], [-3.577, 11.019, -13.522], [-1.155, 4.538, -13.494], [1.148, 8.694, -13.344], [-5.352, 8.848, -12.094], [-1.293, 9.25, -12.027], [-2.373, 1.348, -11.1], [2.174, 7.242, -11.15], [-6.671, 5.863, -10.995], [-2.283, 11.948, -10.945], [-2.286, 6.734, -10.852], [-0.061, 2.171, -9.466], [-4.44, 2.302, -9.284], [0.046, 6.64, -9.292], [-4.551, 11.26, -9.324], [-4.52, 6.655, -9.201], [-4.435, 4.456, -7.768], [-4.474, 8.987, -7.848], [-0.01, 0.044, -7.846], [-0.001, 4.38, -7.871], [-0.012, 8.946, -7.859], [-6.702, 4.468, -6.376], [2.234, 4.468, -6.376], [2.234, 8.936, -6.376], [-2.234, 4.468, -6.376], [-2.234, 8.936, -6.376], [-2.234, 11.169, -4.653], [-6.702, 6.702, -4.653], [2.234, 6.702, -4.653], [-2.234, 2.234, -4.653], [-2.234, 6.702, -4.653], [0.0, 11.169, -2.929], [-4.468, 6.702, -2.929], [-4.468, 11.169, -2.929], [0.0, 2.234, -2.929], [0.0, 6.702, -2.929], [-4.468, 4.468, -1.464], [-4.468, 8.936, -1.464], [0.0, 0.0, -1.464], [0.0, 4.468, -1.464], [0.0, 8.936, -1.464], [-6.702, 4.468, 0.0], [2.234, 4.468, 0.0], [2.234, 8.936, 0.0], [-2.234, 4.468, 0.0], [-2.234, 8.936, 0.0], [-2.234, 11.169, 1.724], [-6.702, 6.702, 1.724], [2.234, 6.702, 1.724], [-2.234, 2.234, 1.724], [-2.234, 6.702, 1.724], [0.0, 11.169, 3.447], [-4.468, 6.702, 3.447], [-4.468, 11.169, 3.447], [0.0, 2.234, 3.447], [0.0, 6.702, 3.447], [-4.468, 4.468, 4.912], [-4.468, 8.936, 4.912], [0.0, 0.0, 4.912], [0.0, 4.468, 4.912], [0.0, 8.936, 4.912], [-6.702, 4.468, 6.376], [2.234, 4.468, 6.376], [2.234, 8.936, 6.376], [-2.234, 4.468, 6.376], [-2.234, 8.936, 6.376], [-2.236, 11.173, 8.068], [-6.684, 6.705, 8.094], [2.279, 6.696, 8.093], [-2.15, 2.229, 8.08], [-2.347, 6.713, 8.092], [-0.042, 6.69, 9.711], [0.032, 11.12, 9.748], [-4.422, 11.164, 9.847], [0.045, 2.195, 9.876], [-4.524, 6.706, 9.945], [0.075, 8.885, 11.164], [-4.478, 4.377, 11.219], [-0.07, 4.474, 11.213], [-4.426, 13.37, 11.346], [-4.449, 8.98, 11.423], [2.095, 5.173, 12.535], [-2.296, 4.328, 12.761], [-2.041, 8.572, 12.761], [-6.655, 3.907, 12.79], [2.212, 9.258, 12.81], [1.073, 7.189, 14.457], [-2.117, 6.396, 14.496], [0.073, 10.864, 14.475], [-0.774, 2.718, 14.526], [-4.491, 12.838, 14.556], [-5.295, 5.487, 14.578], [-3.586, 9.906, 14.585], [-6.567, 8.201, 14.696], [-1.123, 8.628, 15.893], [2.21, 9.547, 15.914], [-2.092, 12.0, 15.914], [-3.11, 4.077, 15.91], [0.086, 5.077, 16.01], [-5.67, 10.716, 16.118], [-7.711, 6.131, 16.111], [-4.276, 7.483, 16.155], [0.09, 10.77, 17.374], [1.121, 7.433, 17.413], [-1.061, 2.887, 17.419], [-2.096, 6.28, 17.434], [-4.421, 12.951, 17.456], [-3.221, 9.704, 17.458], [-5.428, 5.123, 17.459], [-6.648, 8.494, 17.542], [0.067, 5.171, 18.941], [2.294, 9.633, 18.916], [-1.02, 8.528, 18.919], [-4.375, 7.391, 18.981], [-3.261, 4.032, 18.914], [-2.127, 11.859, 18.925], [-5.489, 10.756, 18.968], [-7.751, 6.271, 18.96], [1.2, 7.393, 20.397], [-1.042, 2.927, 20.398], [0.082, 10.746, 20.387], [-3.25, 9.63, 20.422], [-2.147, 6.283, 20.408], [-5.499, 5.152, 20.416], [-4.378, 12.975, 20.414], [-6.624, 8.515, 20.454], [0.077, 5.161, 21.904], [2.316, 9.623, 21.872], [-1.022, 8.507, 21.894], [-4.381, 7.396, 21.919], [-3.262, 4.046, 21.877], [-2.142, 11.859, 21.904], [-5.496, 10.74, 21.904], [-7.736, 6.276, 21.889], [1.208, 7.377, 23.368], [-1.025, 2.926, 23.354], [0.093, 10.736, 23.353], [-3.267, 9.62, 23.388], [-2.145, 6.294, 23.376], [-5.495, 5.18, 23.366], [-4.395, 12.976, 23.351], [-6.619, 8.52, 23.404]]}, "structure_relaxed_in_r2scan": {"lattice_angstrom": [[4.468, 8.936, 0.0], [-8.936, 4.468, 0.0], [-5.413, -1.477, 41.373]], "species": ["Nb", "Nb", "Nb", "Nb", "Nb", "Nb", "Nb", "Nb", "Nb", "Nb", "Nb", "Nb", "Nb", "Nb", "Nb", "Nb", "Au", "Au", "Te", "Au", "Te", "Au", "Te", "Au", "Te", "Te", "Cd", "Cd", "Cd", "Cd", "Cd", "Te", "Te", "Te", "Te", "Te", "Zn", "Zn", "Zn", "Zn", "Zn", "Te", "Te", "Te", "Te", "Te", "Cd", "Cd", "Cd", "Cd", "Cd", "Te", "Te", "Te", "Te", "Te", "Zn", "Zn", "Zn", "Zn", "Zn", "Te", "Te", "Te", "Te", "Te", "Cd", "Cd", "Cd", "Cd", "Cd", "Te", "Te", "Te", "Te", "Te", "Zn", "Zn", "Zn", "Zn", "Zn", "Te", "Te", "Te", "Te", "Te", "Cd", "Cd", "Cd", "Cd", "Cd", "Te", "Te", "Te", "Te", "Te", "Zn", "Zn", "Zn", "Zn", "Zn", "Te", "Te", "Te", "Te", "Te", "Au", "Au", "Au", "Au", "Au", "Au", "Au", "Au", "Nb", "Nb", "Nb", "Nb", "Nb", "Nb", "Nb", "Nb", "Nb", "Nb", "Nb", "Nb", "Nb", "Nb", "Nb", "Nb", "Nb", "Nb", "Nb", "Nb", "Nb", "Nb", "Nb", "Nb", "Au", "Au", "Au", "Au", "Au", "Au", "Au", "Au", "Au", "Au", "Au", "Au", "Au", "Au", "Au", "Au", "Nb", "Nb", "Nb", "Nb", "Nb", "Nb", "Nb", "Nb"], "cartesian_positions_angstrom": [[2.129, 5.52, -16.536], [-2.373, 7.771, -16.536], [-5.689, 6.642, -16.54], [-0.09, 1.011, -16.531], [-3.479, 11.054, -16.486], [-4.592, 3.224, -16.537], [-1.197, 4.401, -16.538], [1.009, 8.866, -16.484], [-0.219, 6.727, -15.061], [-3.446, 5.39, -15.111], [3.257, 7.782, -15.016], [-4.699, 8.884, -15.043], [1.04, 3.292, -15.056], [-6.774, 4.338, -15.004], [-1.191, 9.895, -14.967], [-2.287, 2.16, -14.983], [-2.619, 7.522, -13.62], [1.902, 5.76, -13.631], [-0.016, 1.044, -13.588], [-5.644, 6.544, -13.606], [-4.514, 3.275, -13.58], [-3.493, 11.042, -13.527], [-1.105, 4.492, -13.512], [1.164, 8.722, -13.402], [-5.328, 8.821, -12.123], [-1.334, 9.318, -12.098], [-2.431, 1.267, -11.087], [2.117, 7.209, -11.216], [-6.64, 5.891, -11.022], [-2.335, 12.01, -10.926], [-2.298, 6.85, -10.826], [-0.077, 2.191, -9.498], [-4.471, 2.313, -9.278], [0.04, 6.646, -9.286], [-4.6, 11.25, -9.33], [-4.52, 6.673, -9.177], [-4.435, 4.454, -7.762], [-4.473, 9.007, -7.847], [-0.012, 0.068, -7.875], [-0.004, 4.368, -7.886], [-0.018, 8.96, -7.866], [-6.702, 4.468, -6.376], [2.234, 4.468, -6.376], [2.234, 8.936, -6.376], [-2.234, 4.468, -6.376], [-2.234, 8.936, -6.376], [-2.234, 11.169, -4.653], [-6.702, 6.702, -4.653], [2.234, 6.702, -4.653], [-2.234, 2.234, -4.653], [-2.234, 6.702, -4.653], [0.0, 11.169, -2.929], [-4.468, 6.702, -2.929], [-4.468, 11.169, -2.929], [0.0, 2.234, -2.929], [0.0, 6.702, -2.929], [-4.468, 4.468, -1.464], [-4.468, 8.936, -1.464], [0.0, 0.0, -1.464], [0.0, 4.468, -1.464], [0.0, 8.936, -1.464], [-6.702, 4.468, 0.0], [2.234, 4.468, 0.0], [2.234, 8.936, 0.0], [-2.234, 4.468, 0.0], [-2.234, 8.936, 0.0], [-2.234, 11.169, 1.724], [-6.702, 6.702, 1.724], [2.234, 6.702, 1.724], [-2.234, 2.234, 1.724], [-2.234, 6.702, 1.724], [0.0, 11.169, 3.447], [-4.468, 6.702, 3.447], [-4.468, 11.169, 3.447], [0.0, 2.234, 3.447], [0.0, 6.702, 3.447], [-4.468, 4.468, 4.912], [-4.468, 8.936, 4.912], [0.0, 0.0, 4.912], [0.0, 4.468, 4.912], [0.0, 8.936, 4.912], [-6.702, 4.468, 6.376], [2.234, 4.468, 6.376], [2.234, 8.936, 6.376], [-2.234, 4.468, 6.376], [-2.234, 8.936, 6.376], [-2.207, 11.171, 8.074], [-6.658, 6.704, 8.105], [2.313, 6.696, 8.085], [-2.11, 2.228, 8.096], [-2.309, 6.714, 8.104], [0.017, 6.741, 9.712], [0.066, 11.189, 9.747], [-4.397, 11.211, 9.846], [0.09, 2.234, 9.9], [-4.483, 6.806, 9.936], [0.154, 8.953, 11.157], [-4.467, 4.497, 11.212], [0.034, 4.543, 11.253], [-4.359, 13.408, 11.385], [-4.334, 9.068, 11.476], [2.212, 5.234, 12.617], [-2.225, 4.357, 12.655], [-1.946, 8.572, 12.788], [-6.578, 3.863, 12.765], [2.269, 9.308, 12.897], [1.045, 7.236, 14.473], [-2.167, 6.331, 14.494], [0.019, 10.786, 14.49], [-0.886, 2.825, 14.54], [-4.464, 12.674, 14.531], [-5.43, 5.491, 14.602], [-3.531, 9.9, 14.548], [-6.791, 8.042, 14.661], [-1.168, 8.528, 15.93], [2.261, 9.542, 15.921], [-2.129, 11.95, 15.945], [-3.236, 4.079, 15.934], [0.065, 5.081, 16.002], [-5.746, 10.582, 16.016], [-7.852, 6.017, 16.087], [-4.339, 7.529, 16.06], [0.065, 10.729, 17.406], [1.109, 7.377, 17.433], [-1.096, 2.865, 17.449], [-2.17, 6.261, 17.439], [-4.478, 12.892, 17.453], [-3.296, 9.64, 17.458], [-5.463, 5.118, 17.47], [-6.678, 8.468, 17.511], [0.052, 5.135, 18.97], [2.254, 9.615, 18.935], [-1.04, 8.489, 18.931], [-4.434, 7.363, 18.988], [-3.29, 4.014, 18.938], [-2.188, 11.804, 18.919], [-5.51, 10.762, 18.964], [-7.747, 6.274, 18.965], [1.175, 7.363, 20.411], [-1.047, 2.895, 20.417], [0.044, 10.736, 20.399], [-3.293, 9.593, 20.418], [-2.181, 6.262, 20.406], [-5.524, 5.114, 20.421], [-4.403, 12.991, 20.406], [-6.64, 8.534, 20.452], [0.051, 5.156, 21.91], [2.27, 9.601, 21.88], [-1.061, 8.485, 21.885], [-4.412, 7.375, 21.907], [-3.279, 4.011, 21.882], [-2.191, 11.84, 21.887], [-5.504, 10.759, 21.895], [-7.729, 6.262, 21.88], [1.167, 7.371, 23.356], [-1.031, 2.899, 23.349], [0.041, 10.723, 23.332], [-3.293, 9.606, 23.353], [-2.186, 6.254, 23.358], [-5.504, 5.152, 23.345], [-4.413, 12.984, 23.336], [-6.639, 8.507, 23.376]]}}], "notes_on_the_results": {"notes": ["in cells 1 and 2 the two interfaces together are rich in the semiconductor's anions, as the search could choose among a face's endings and add atoms; a real contact with fewer to draw on could have another barrier", "the search could add or remove atoms at the chemical potentials given, as if from a reservoir, and the interface energy includes what that gained; had the two crystals been their only source, with pure elements left over or the alloy's proportions shifted, the same cells would give 1.22 J/m², or less if those elements reacted in turn", "along (001) this ordered alloy is a stack of pure planes, and the search tried only three of each face's four endings, so which parent compound's layer meets the contact, and a surplus of up to a plane, may come from that limit or from only a slight preference"]}, "run_times": ["structure search with the learned potential PET-MAD, 2 runs (162 to 170 atoms): 963 to 1,133 s each on 16 vCPUs (AMD EPYC).", "r²SCAN relaxation in our DFT code, 2 runs (162 to 170 atoms): 320 to 557 s each on 60 vCPUs (AMD EPYC).", "r²SCAN single point in our DFT code (170 atoms): 1,588 s on 60 vCPUs (Intel Xeon).", "r²SCAN single point in our DFT code (162 atoms): 225 s on 60 vCPUs (AMD EPYC)."]}